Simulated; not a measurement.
{"property": "hyperfine couplings of a paramagnetic defect, as ESR and ENDOR would see them", "host": "rock-salt MgO", "formula": "MgO", "defect": "Li on a site of Mg next to a vacancy of O", "symbol": "Li_Mg–v_O", "charge": 0, "spin_S": "1/2", "method": "Every coupling is calculated by DFT, and not measured, in the plane-wave PAW program VASP 6.6.1 (a patched build), with the tensors as in Szász, Hornos, Marsman and Gali (Phys. Rev. B 88, 075202). Each is under its method's name: the screened hybrid HSE06; DD-PBE0, an unscreened hybrid with a share of 1/ε∞ = 0.333 of exact exchange (with ε∞ from r²SCAN in our DFT code); the meta-GGA r²SCAN; or the GGA PBEsol. With less exact exchange a trapped carrier tends to spread further. The cell has 160 sites, on r²SCAN's lattice from our DFT code, with the Γ point alone, a cutoff of 435 eV and the PAW files Li_sv_GW, Mg_pv and O. The starting structure and the spin came from an earlier search over sites, shapes and spins, in r²SCAN and HSE06 in our DFT code. HSE06 relaxed it at that spin, aiming at forces under 0.05 eV/Å. Each method was then made self-consistent at that one structure and spin, from HSE06's orbitals. The contact term includes VASP's perturbative term for the core's polarisation at O, which VASP finds with a GGA's potential in every method. It leaves out the frozen core's polarisation at Mg. The calculation is scalar-relativistic, with no spin–orbit coupling, and so has no g shift and no orbital term. It has no vibrations either. Nuclear spins, moments and abundances are from EasySpin's table, after Stone (IAEA INDC(NDS)-0658 and 0650).", "lab_check": "For nuclei other than transition-metal guests' own, the method passed its check against 73 measured couplings of 45 centres: HSE06's median error in a coupling's size was 7%, with 65 within 30%. DD-PBE0's was 7%, r²SCAN's 10% and PBEsol's 19%. HSE06's median error in 16 measured quadrupole couplings' sizes was 8%, and 58 of 71 centres had the point group of their source's model. Signs weren't checked, and many of the measured values were read from abstracts or from others' tables. Another 8 measured centres have no finished calculation.", "known_error": "In tests in HSE06 on a few centres, the largest coupling of the atom with the most spin changed by up to 7% in a cell twice as large (5 centres, in SiC, AlN, Si₃N₄ and HfO₂), by up to 3% with a higher cutoff and finer grids (9 centres), and by under 1% when relaxed further (10). In the first two of those tests, weaker couplings changed by up to 11% and 6%. All of those were at the Γ point. For five more centres in smaller cells of InGaZnO₄, In₂O₃ and ZnO, three of them at a mean-value point, the higher cutoff and finer grids changed none by over 4%. In narrower gaps the spin reaches further, and the errors are larger: for Se⁺ in Si, in PBEsol, 512 sites on a mesh changed the nearest Si's coupling by about 20%, and a weaker one by over a factor of two. Each PAW file was tested on a few small radicals or free ions, against all-electron X2C in PySCF in the same functional, with the coupling's operator by our own code. Each isotope below has VASP's error in a for the worst test with s-like spin, and for the worst with pure p or d spin, whose a comes from polarisation alone, where there was such a test. Those errors are percentages of the all-electron HSE06 value, and a positive one lies on the side away from zero. With p or d spin, much of r²SCAN's and PBEsol's difference from HSE06 in a is this error in the core's treatment, so b and the atoms' spins compare the functionals more fairly. The field gradients weren't tested in that way. Quadrupole couplings of B, Zn, Ga, Ge and In may be somewhat off. Searching 61 defects again, with three times the random moves, found a lower state at 7 of their 183 stable charges (4%).", "definitions": "Couplings are for H = S·A·I, with the state's whole spin S, and include the sign of the isotope's magnetic moment. The isotropic part a is the contact term. The axial part b is half of the dipolar principal value of largest size, so an axial tensor has a + 2b along its axis and a − b across it. At g = 2, 28.0 MHz splits a line by 1 mT. Vzz is the electric field gradient's principal value of largest size, and η is |Vxx − Vyy|/|Vzz|. In the methods other than HSE06, b and Vzz are from the principal values whose axes lie nearest to HSE06's. An atom's spin is the net spin, in electrons, of all the space that is nearer to it than to any other atom, so a vacancy's is shared among its neighbours. The parts by angular momentum are those within its PAW sphere, which misses much of a diffuse orbital and can take in some of a neighbour's. Places are in Å from the defect's middle. They and the axes are in the Cartesian frame of the primitive cell below. A small v is a vacancy.", "notes": ["The quadrupole coupling of Li may be somewhat too large. "], "structure_in_HSE06": {"in_words": "One Li lies on a 6-fold site of Mg, with 5 O at 1.98 to 2.16 Å. A 6-fold site of O is empty, 2.28 Å from the Li.", "atoms_as_element_x_y_z_spin": ["Li -1.14 0.00 0.00 0.08", "O -3.12 0.00 0.00 0.00", "O -0.95 0.00 2.14 0.01", "O -0.95 -2.14 0.00 0.01", "O -0.95 0.00 -2.14 0.01", "O -0.95 2.15 0.00 0.01", "Mg 3.33 0.00 0.00 0.15", "Mg 1.11 0.00 -2.19 0.13", "Mg 1.11 -2.19 0.00 0.13", "Mg 1.11 0.00 2.19 0.13", "Mg 1.11 2.19 0.00 0.13", "Mg -3.04 -2.08 0.00 0.00", "Mg -3.04 0.00 2.08 0.00", "Mg -3.04 0.00 -2.08 0.00", "Mg -3.04 2.08 0.00 0.00", "Mg -0.97 -2.07 2.07 0.00", "Mg -0.96 2.07 2.07 0.00", "Mg -0.97 -2.07 -2.07 0.00", "Mg -0.97 2.07 -2.07 0.00"]}, "spin_on_all_atoms_by_element": {"HSE06": {"Li": 0.08, "Mg": 0.69, "O": 0.23}, "DD-PBE0": {"Li": 0.08, "Mg": 0.69, "O": 0.23}, "r²SCAN": {"Li": 0.07, "Mg": 0.68, "O": 0.25}, "PBEsol": {"Li": 0.08, "Mg": 0.68, "O": 0.24}}, "isotopes": {"⁷Li": {"I": "3/2", "γ/2π_MHz/T": 16.548, "Q_barn": -0.04, "natural_abundance_percent": 92.41, "tests_on_radicals": {"with s-like spin": {"all_electron_a_in_HSE06_MHz": 385, "VASP's_error_percent": {"HSE06": -5, "r²SCAN": -7, "PBEsol": -4}}}}, "¹⁷O": {"I": "5/2", "γ/2π_MHz/T": -5.774, "Q_barn": -0.0256, "natural_abundance_percent": 0.038, "tests_on_radicals": {"with s-like spin": {"all_electron_a_in_HSE06_MHz": -275, "VASP's_error_percent": {"HSE06": 3, "r²SCAN": 15, "PBEsol": 6}}, "with pure p spin": {"all_electron_a_in_HSE06_MHz": -58.8, "VASP's_error_percent": {"HSE06": 5, "r²SCAN": 69, "PBEsol": 19}}, "VASP's_error_in_b_in_HSE06_percent": 2}}, "²⁵Mg": {"I": "5/2", "γ/2π_MHz/T": -2.608, "Q_barn": 0.199, "natural_abundance_percent": 10.0, "tests_on_radicals": {"with s-like spin": {"all_electron_a_in_HSE06_MHz": -177, "VASP's_error_percent": {"HSE06": 0, "r²SCAN": -6, "PBEsol": 0}}, "VASP's_error_in_b_in_HSE06_percent": 1}}}, "about_the_shells": "No symmetry was imposed on the runs. The approximate point group has those of the crystal's operations that keep the nearby atoms within 0.07 Å (0.2 Å in a flexible network, if its bonds match), and the main spins and their couplings within 15%, in HSE06 or on a mesh if one was run. Spins and tensors are averaged over it, since the supercell and its k-point often have less symmetry than the defect. Where they split like nuclei by more than that, the group found is too low. A shell is the nuclei of one element that lie about as far from the defect's middle and whose principal values match within about 5% of the largest, by symmetry or by chance. Its values are their mean, and its place, neighbours and axis are those of one of them. Only the defect's own atoms, those with the most spin and the most strongly coupled are given, and none that lies nearly as close to the defect's image in the next cell. The values are for one frozen structure, whose spin can be gathered on fewer atoms than ESR finds. A real centre that hops or tunnels between like distortions shows their average, and one on another of the host's sites may differ.", "approximate_point_group": "C4v", "shells": [{"nucleus": "⁷Li", "count": 1, "role": "the defect's own", "place_Å": "-1.14 0.00 0.00", "from_the_nearest_atom_with_the_most_spin_Å": 4.46, "neighbours": "5 O at 1.98 to 2.16 Å", "spin_on_each_atom": {"HSE06": 0.08, "DD-PBE0": 0.081, "r²SCAN": 0.074, "PBEsol": 0.077}, "spin_in_its_sphere_in_HSE06": {"s": 0.001, "p": 0.002}, "isotropic_a_MHz": {"HSE06": 6.47, "DD-PBE0": 6.5, "PBEsol": 7.14}, "axial_b_MHz": {"HSE06": 1.8, "DD-PBE0": 1.81, "r²SCAN": 1.73, "PBEsol": 1.72}, "principal_values_in_HSE06_MHz": [10.1, 4.67, 4.67], "axis_of_b_in_HSE06": "1.00 0.00 0.00", "quadrupole_coupling_eQVzz/h_MHz": {"HSE06": -0.05, "DD-PBE0": -0.05, "r²SCAN": -0.05, "PBEsol": -0.04}}, {"nucleus": "¹⁷O", "count": 4, "place_Å": "3.22 0.00 -2.09", "from_the_nearest_atom_with_the_most_spin_Å": 2.09, "neighbours": "6 Mg at 2.09 to 2.13 Å", "spin_on_each_atom": {"HSE06": 0.022, "DD-PBE0": 0.022, "r²SCAN": 0.023, "PBEsol": 0.023}, "spin_in_its_sphere_in_HSE06": {"s": 0.002, "p": 0.015}, "isotropic_a_MHz": {"HSE06": -18.3, "DD-PBE0": -18.4, "r²SCAN": -19.2, "PBEsol": -18.6}, "core's_part_of_a_in_HSE06_MHz": 2.34, "axial_b_MHz": {"HSE06": -3.32, "DD-PBE0": -3.35, "r²SCAN": -3.69, "PBEsol": -3.16}, "principal_values_in_HSE06_MHz": [-24.9, -15.0, -15.0], "axis_of_b_in_HSE06": "-0.70 0.00 0.71", "quadrupole_coupling_eQVzz/h_MHz": {"HSE06": -0.51, "DD-PBE0": -0.51, "r²SCAN": -0.55, "PBEsol": -0.52}, "η_in_HSE06": 0.81}, {"nucleus": "¹⁷O", "count": 4, "place_Å": "1.14 -2.08 2.08", "from_the_nearest_atom_with_the_most_spin_Å": 3.67, "neighbours": "6 Mg at 2.09 to 2.13 Å", "spin_on_each_atom": {"HSE06": 0.018, "DD-PBE0": 0.018, "r²SCAN": 0.019, "PBEsol": 0.019}, "spin_in_its_sphere_in_HSE06": {"s": 0.002, "p": 0.013}, "isotropic_a_MHz": {"HSE06": -15.3, "DD-PBE0": -15.4, "r²SCAN": -16.0, "PBEsol": -15.9}, "core's_part_of_a_in_HSE06_MHz": 1.98, "axial_b_MHz": {"HSE06": -2.83, "DD-PBE0": -2.86, "r²SCAN": -3.16, "PBEsol": -2.68}, "principal_values_in_HSE06_MHz": [-21.0, -12.5, -12.5], "axis_of_b_in_HSE06": "-0.03 -0.71 0.71", "quadrupole_coupling_eQVzz/h_MHz": {"HSE06": -0.56, "DD-PBE0": -0.56, "r²SCAN": -0.59, "PBEsol": -0.56}, "η_in_HSE06": 0.79}, {"nucleus": "²⁵Mg", "count": 1, "role": "the one with the most spin in HSE06", "place_Å": "3.33 0.00 0.00", "neighbours": "5 O at 2.03 to 2.09 Å", "spin_on_each_atom": {"HSE06": 0.153, "DD-PBE0": 0.154, "r²SCAN": 0.151, "PBEsol": 0.145}, "spin_in_its_sphere_in_HSE06": {"s": 0.007, "p": 0.009, "d": 0.004}, "isotropic_a_MHz": {"HSE06": -16.2, "DD-PBE0": -16.1, "r²SCAN": -15.5, "PBEsol": -17.5}, "axial_b_MHz": {"HSE06": -1.76, "DD-PBE0": -1.77, "r²SCAN": -1.86, "PBEsol": -1.62}, "principal_values_in_HSE06_MHz": [-19.8, -14.5, -14.5], "axis_of_b_in_HSE06": "1.00 0.00 0.00", "quadrupole_coupling_eQVzz/h_MHz": {"HSE06": 5.17, "DD-PBE0": 5.15, "r²SCAN": 4.74, "PBEsol": 5.04}, "η_in_HSE06": 0.0}, {"nucleus": "²⁵Mg", "count": 4, "place_Å": "1.11 0.00 -2.19", "from_the_nearest_atom_with_the_most_spin_Å": 3.12, "neighbours": "5 O at 2.04 to 2.12 Å", "spin_on_each_atom": {"HSE06": 0.13, "DD-PBE0": 0.131, "r²SCAN": 0.127, "PBEsol": 0.125}, "spin_in_its_sphere_in_HSE06": {"s": 0.006, "p": 0.007, "d": 0.003}, "isotropic_a_MHz": {"HSE06": -13.0, "DD-PBE0": -12.7, "r²SCAN": -12.5, "PBEsol": -14.5}, "axial_b_MHz": {"HSE06": -1.47, "DD-PBE0": -1.48, "r²SCAN": -1.54, "PBEsol": -1.37}, "principal_values_in_HSE06_MHz": [-15.9, -11.5, -11.5], "axis_of_b_in_HSE06": "0.06 0.00 1.00", "quadrupole_coupling_eQVzz/h_MHz": {"HSE06": 6.74, "DD-PBE0": 6.73, "r²SCAN": 6.32, "PBEsol": 6.41}, "η_in_HSE06": 0.22}, {"nucleus": "¹⁷O", "count": 4, "place_Å": "-0.95 -2.14 0.00", "from_the_nearest_atom_with_the_most_spin_Å": 4.78, "neighbours": "5 Mg at 2.06 to 2.10 Å and 1 Li at 2.15 Å", "spin_on_each_atom": {"HSE06": 0.013, "DD-PBE0": 0.013, "r²SCAN": 0.015, "PBEsol": 0.014}, "spin_in_its_sphere_in_HSE06": {"s": 0.001, "p": 0.009}, "isotropic_a_MHz": {"HSE06": -10.6, "DD-PBE0": -10.6, "r²SCAN": -11.2, "PBEsol": -11.0}, "core's_part_of_a_in_HSE06_MHz": 1.46, "axial_b_MHz": {"HSE06": -2.12, "DD-PBE0": -2.14, "r²SCAN": -2.54, "PBEsol": -2.0}, "principal_values_in_HSE06_MHz": [-14.8, -8.47, -8.46], "axis_of_b_in_HSE06": "0.71 0.70 0.00", "quadrupole_coupling_eQVzz/h_MHz": {"HSE06": -0.51, "DD-PBE0": -0.51, "r²SCAN": -0.52, "PBEsol": -0.5}, "η_in_HSE06": 0.51}, {"nucleus": "¹⁷O", "count": 4, "place_Å": "5.34 4.20 0.00", "from_the_nearest_atom_with_the_most_spin_Å": 4.66, "neighbours": "6 Mg at 2.09 to 2.11 Å", "spin_on_each_atom": {"HSE06": 0.001, "DD-PBE0": 0.001, "r²SCAN": 0.001, "PBEsol": 0.001}, "isotropic_a_MHz": {"HSE06": -1.3, "DD-PBE0": -1.15, "r²SCAN": -1.44, "PBEsol": -2.12}, "core's_part_of_a_in_HSE06_MHz": 0.05, "axial_b_MHz": {"HSE06": -0.14, "DD-PBE0": -0.14, "r²SCAN": -0.17, "PBEsol": -0.16}, "principal_values_in_HSE06_MHz": [-1.58, -1.16, -1.14], "axis_of_b_in_HSE06": "0.70 0.72 0.00", "quadrupole_coupling_eQVzz/h_MHz": {"HSE06": -0.05, "DD-PBE0": -0.05, "r²SCAN": -0.05, "PBEsol": -0.05}}, {"nucleus": "¹⁷O", "count": 4, "place_Å": "1.14 -4.20 -4.20", "from_the_nearest_atom_with_the_most_spin_Å": 6.33, "neighbours": "6 Mg at 2.09 to 2.11 Å", "spin_on_each_atom": {"HSE06": 0.001, "DD-PBE0": 0.001, "r²SCAN": 0.001, "PBEsol": 0.001}, "isotropic_a_MHz": {"HSE06": -1.19, "DD-PBE0": -1.05, "r²SCAN": -1.32, "PBEsol": -1.99}, "core's_part_of_a_in_HSE06_MHz": 0.03, "axial_b_MHz": {"HSE06": -0.12, "DD-PBE0": -0.12, "r²SCAN": -0.14, "PBEsol": -0.13}, "principal_values_in_HSE06_MHz": [-1.44, -1.08, -1.06], "axis_of_b_in_HSE06": "0.02 0.71 0.71", "quadrupole_coupling_eQVzz/h_MHz": {"HSE06": -0.07, "DD-PBE0": -0.07, "r²SCAN": -0.07, "PBEsol": -0.08}}], "agreement_between_methods": {"about": "Each is against HSE06. The overlap is 1 − Σ|s − s′|/Σ(|s| + |s′|) over all atoms, and is 1 where their spins are the same. The counts and the mean are over the shells above that have a principal value of 5 MHz or more in HSE06, and the mean is of the changes' sizes, in the principal value whose axis lies nearest to that of HSE06's largest.", "DD-PBE0": {"overlap_of_the_atoms'_spins": 1.0, "shells_with_the_same_sign_of_a": "6 of 6", "same_strongest_shell": true, "mean_change_in_the_largest_principal_value_percent": 1}, "r²SCAN": {"overlap_of_the_atoms'_spins": 0.98, "shells_with_the_same_sign_of_a": "5 of 5", "same_strongest_shell": true, "mean_change_in_the_largest_principal_value_percent": 6}, "PBEsol": {"overlap_of_the_atoms'_spins": 0.97, "shells_with_the_same_sign_of_a": "6 of 6", "same_strongest_shell": true, "mean_change_in_the_largest_principal_value_percent": 3}}, "host_crystal": {"space_group": "Fm-3m", "primitive_cell_Å": ["2.1019 -2.1019 0.0000", "-2.1019 0.0000 -2.1019", "2.1019 2.1019 0.0000"], "supercell_matrix": [[1, 4, 5], [-1, -2, 3], [3, -2, -1]], "nearest_image_Å": 12.6}, "run_times": ["a rough start in PBEsol or PBEsol+U, an HSE06 relaxation, and the couplings in HSE06 and then in the three other methods, in VASP (159 atoms): 3,846 s on 16 vCPUs (AMD EPYC)."]}